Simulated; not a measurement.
{"formula": "KNaMnO2", "space_group": "Cccm", "property": "refractive index and optical absorption", "method": {"name": "r²SCAN+U by independent particles, moved to HSE06's gap, without excitons, local fields, phonons or spin–orbit coupling", "program": "dft", "known_error": "We have no test on magnets, and in our tests on 54 other crystals with direct gaps over 1.2 eV, it missed the refractive index measured below the gap by 3% on average."}, "notes": ["In a magnet one shift for all transitions is crude, and those within an ion's own shell, which colour many such crystals, are missing.", "The onsets share the error of HSE06's gap. In our tests on 44 magnetic insulators of 3d metals, HSE06 missed the measured gap, mostly an edge of absorption, by 0.7 eV on average, and was usually too wide.", "The remaining notes are on the crystal's structure and ground state.", "In our tests on oxides of divalent Mn or Ni, the gap in r²SCAN with a U was mostly too narrow, by up to 1.8 eV.", "r²SCAN+U can choose the wrong magnetic order, or give one to a crystal that really has none."], "values": {"refractive_index_at_long_wavelengths": 1.77, "electronic_permittivity": 3.15, "refractive_index_at_589_nm": 1.83, "refractive_index_at_589_nm_by_polarisation": {"along a": 1.84, "along b": 1.82, "along c": 1.85}, "birefringence_at_long_wavelengths": 0.02, "birefringence_at_589_nm": 0.03, "abbe_number": null, "onset_of_direct_absorption_at_1_per_μm_eV": 2.77, "onset_above_band_gap_eV": 0.12, "onset_of_direct_absorption_at_10_per_μm_eV": 5.01, "direct_absorption_at_589_nm_per_μm": 0, "efficiency_of_an_ideal_solar_cell_0.5_μm_thick_by_direct_absorption_percent": 7.2}, "structure": {"cell": {"a": 9.294, "b": 9.605, "c": 6.939}, "sites": [["K", "4a", 0, 0, 0.25], ["K", "4e", 0.25, 0.25, 0], ["Na", "8g", 0.3512, 0, 0.25], ["Mn", "8l", 0.1076, 0.7323, 0], ["O", "8h", 0, 0.3019, 0.25], ["O", "8l", 0.2216, 0.9152, 0]], "relaxed_in": "r²SCAN+U (U = 1.7 eV on Mn)", "starting_structure": "a calculated one from the Materials Project"}, "ground_state": {"method": "r²SCAN+U", "program": "dft", "energy_above_hull_meV_per_atom": 0, "magnetic_order": "antiferromagnetic"}, "notes_on_the_results": {"notes": ["Every transition is moved up by 0.80 eV, which makes the least direct gap 2.68 eV, as in HSE06. The band gap in HSE06 is 2.65 eV, and without phonons nothing is absorbed between the two.", "The transition across r²SCAN+U's least direct gap, at Γ, is weak: its Kane energy 2|p|²/m is 0.63 eV, as a mean over polarisations (0.36 along a, 0.00 along b and 1.5 along c). That is summed over the 2 transitions within about 0.03 eV of the lowest. No transition at that point up to 3.0 eV higher has a mean Kane energy of 1 eV.", "Some polarisation reaches 1 per μm at 2.72 eV, and at 2.89 eV all of them do, a spread of 0.17 eV. By axis, it is first reached at 2.89 eV along a, 2.86 eV along b and 2.72 eV along c.", "Up to 10 eV, the mean ε₂, smoothed, has peaks of 2.9 at 6.1 eV, 2.7 at 6.8 eV, 3.1 at 7.7 eV and 2.6 at 9.6 eV.", "The mean index rises by 0.0640 from 656 to 486 nm, for an Abbe number of 13.0, which doesn't count, since the crystal absorbs at or near those wavelengths.", "Sunlight (AM1.5G) offers 4.5 mA/cm² above the band gap of 2.65 eV, of which a film 500 nm thick on a mirror, with no reflection at its front, absorbs 3.4. With only the radiative loss of a perfect absorber with that gap, a film's efficiency would be 7.2%."]}, "run_times": {"this_property": ["HSE06 single point with band energies (20 atoms, 3×3×3 k-mesh, bands at 6 k-points, spin-polarised): 57 s on 16 vCPUs (AMD EPYC).", "r²SCAN+U single point with independent-particle optics, 2 runs (20 atoms, 128 k-points, spin-polarised): 60 s (1 k-point for the optics, 50 empty bands) and 17 min (85 empty bands) on 16 vCPUs (AMD EPYC).", "Together these used 5.2 vCPU-hours."]}}